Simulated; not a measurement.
{"formula": "InGa7O12", "space_group": "P-1", "property": "electric field gradients and quadrupole couplings", "method": {"name": "r²SCAN", "program": "dft", "known_error": "In our tests on 74 crystals, 83 quadrupole couplings of various elements lay typically 10% from the measured ones, and within 25% four times in five, though small ones can be far off."}, "notes": ["The gradients are for atoms at rest. Vzz is the tensor's principal value of largest size. A coupling is the size of eQVzz/h, for the isotope's tabulated quadrupole moment Q (Stone, IAEA, INDC(NDS)-0833, 2021). A site's number counts its element's sites in the structure's order.", "Spin–orbit coupling is left out, which can move the gradients at and beside In. In our tests it moved some heavy elements' by next to nothing, and Bi's in Bi₂Se₃ by over half.", "The remaining notes are on the crystal's structure and ground state.", "The gap in r²SCAN is typically 20 to 30% too narrow, by our tests."], "caution": "Some of these results are doubtful; see the notes after them.", "structure": {"cell": {"a": 7.648, "b": 7.747, "c": 8.508, "alpha": 72.23, "beta": 75.52, "gamma": 67.08}, "sites": [["In", "2i", 0.0227, 0.2895, 0.2882], ["Ga", "2i", 0.0923, 0.0959, 0.7071], ["Ga", "2i", 0.1645, 0.6662, 0.0469], ["Ga", "2i", 0.2274, 0.4593, 0.4589], ["Ga", "2i", 0.2801, 0.0402, 0.0355], ["Ga", "2i", 0.3498, 0.8414, 0.4509], ["Ga", "2i", 0.4175, 0.4071, 0.7948], ["Ga", "2i", 0.4774, 0.2107, 0.2099], ["O", "2i", 0.0352, 0.3173, 0.536], ["O", "2i", 0.0561, 0.2724, 0.0384], ["O", "2i", 0.1259, 0.8711, 0.1334], ["O", "2i", 0.1369, 0.8988, 0.6093], ["O", "2i", 0.2163, 0.4606, 0.6877], ["O", "2i", 0.2259, 0.4456, 0.2201], ["O", "2i", 0.3023, 0.0197, 0.8104], ["O", "2i", 0.3021, 0.0537, 0.2687], ["O", "2i", 0.3708, 0.6182, 0.8786], ["O", "2i", 0.3724, 0.6361, 0.3702], ["O", "2i", 0.4452, 0.2248, 0.4411], ["O", "2i", 0.4649, 0.1912, 0.973]], "relaxed_in": "r²SCAN", "starting_structure": "an ordered model of a disordered alloy, made by putting other elements into a structure from the Materials Project or the Crystallography Open Database and relaxing it with the learned potential PET-OMat"}, "values": {"sites": {"In": {"Vzz_1e21_V_per_m2": 5.01, "asymmetry": 0.89, "isotope": "115In", "quadrupole_coupling_size_MHz": 93.6, "highest_NQR_line_MHz": 14.6}, "Ga1": {"Vzz_1e21_V_per_m2": 4.49, "asymmetry": 0.97, "isotope": "69Ga", "quadrupole_coupling_size_MHz": 18.6, "highest_NQR_line_MHz": 10.6}, "Ga2": {"Vzz_1e21_V_per_m2": 4.47, "asymmetry": 0.52, "Vzz_axis": "at 62° to its shortest bond (to O)", "isotope": "69Ga", "quadrupole_coupling_size_MHz": 18.5, "highest_NQR_line_MHz": 9.66}, "Ga3": {"Vzz_1e21_V_per_m2": 1.58, "asymmetry": 0.89, "Vzz_axis": "at 57° to its shortest bond (to O)", "isotope": "69Ga", "quadrupole_coupling_size_MHz": 6.54, "highest_NQR_line_MHz": 3.68}, "Ga4": {"Vzz_1e21_V_per_m2": -1.64, "asymmetry": 0.62, "Vzz_axis": "at 31° to its shortest bond (to O)", "isotope": "69Ga", "quadrupole_coupling_size_MHz": 6.78, "highest_NQR_line_MHz": 3.6}, "Ga5": {"Vzz_1e21_V_per_m2": 4.33, "asymmetry": 0.83, "Vzz_axis": "at 58° to its shortest bond (to O)", "isotope": "69Ga", "quadrupole_coupling_size_MHz": 17.9, "highest_NQR_line_MHz": 9.93}, "Ga6": {"Vzz_1e21_V_per_m2": 4.02, "asymmetry": 0.9, "Vzz_axis": "at 65° to its shortest bond (to O)", "isotope": "69Ga", "quadrupole_coupling_size_MHz": 16.6, "highest_NQR_line_MHz": 9.36}, "Ga7": {"Vzz_1e21_V_per_m2": 2.79, "asymmetry": 0.51, "Vzz_axis": "at 59° to its shortest bond (to O)", "isotope": "69Ga", "quadrupole_coupling_size_MHz": 11.5, "highest_NQR_line_MHz": 6.01}, "O1": {"Vzz_1e21_V_per_m2": 3.94, "asymmetry": 0.56, "isotope": "17O", "quadrupole_coupling_size_MHz": 2.44, "highest_NQR_line_MHz": 0.694}, "O2": {"Vzz_1e21_V_per_m2": -7.67, "asymmetry": 0.69, "isotope": "17O", "quadrupole_coupling_size_MHz": 4.75, "highest_NQR_line_MHz": 1.32}, "O3": {"Vzz_1e21_V_per_m2": -11.3, "asymmetry": 0.07, "isotope": "17O", "quadrupole_coupling_size_MHz": 7.0, "highest_NQR_line_MHz": 2.1}, "O4": {"Vzz_1e21_V_per_m2": -10.3, "asymmetry": 0.25, "isotope": "17O", "quadrupole_coupling_size_MHz": 6.4, "highest_NQR_line_MHz": 1.9}, "O5": {"Vzz_1e21_V_per_m2": -8.03, "asymmetry": 0.59, "isotope": "17O", "quadrupole_coupling_size_MHz": 4.97, "highest_NQR_line_MHz": 1.41}, "O6": {"Vzz_1e21_V_per_m2": 4.11, "asymmetry": 0.46, "isotope": "17O", "quadrupole_coupling_size_MHz": 2.54, "highest_NQR_line_MHz": 0.734}, "O7": {"Vzz_1e21_V_per_m2": -8.58, "asymmetry": 0.4, "isotope": "17O", "quadrupole_coupling_size_MHz": 5.31, "highest_NQR_line_MHz": 1.55}, "O8": {"Vzz_1e21_V_per_m2": 4.04, "asymmetry": 0.5, "isotope": "17O", "quadrupole_coupling_size_MHz": 2.5, "highest_NQR_line_MHz": 0.719}, "O9": {"Vzz_1e21_V_per_m2": -10.8, "asymmetry": 0.11, "isotope": "17O", "quadrupole_coupling_size_MHz": 6.69, "highest_NQR_line_MHz": 2.0}, "O10": {"Vzz_1e21_V_per_m2": -11.3, "asymmetry": 0.08, "isotope": "17O", "quadrupole_coupling_size_MHz": 6.97, "highest_NQR_line_MHz": 2.09}, "O11": {"Vzz_1e21_V_per_m2": -8.16, "asymmetry": 0.42, "isotope": "17O", "quadrupole_coupling_size_MHz": 5.05, "highest_NQR_line_MHz": 1.47}, "O12": {"Vzz_1e21_V_per_m2": 3.75, "asymmetry": 0.18, "isotope": "17O", "quadrupole_coupling_size_MHz": 2.32, "highest_NQR_line_MHz": 0.693}}}, "ground_state": {"method": "r²SCAN", "program": "dft", "energy_above_hull_meV_per_atom": 7, "magnetic_order": "none"}, "notes_on_the_results": {"notes": ["By Löwdin's projections, Ga1's p orbital along the axis of Vzz holds 0.39 electrons, and the two across it 0.42 each on average; Ga2's p orbital along the axis of Vzz holds 0.39 electrons, and the two across it 0.42 each on average; Ga5's p orbital along the axis of Vzz holds 0.39 electrons, and the two across it 0.42 each on average. These counts move charge from anions to cations, so they compare only between sites with like neighbours, and to about 0.03 electron. In our tests an imbalance of under 0.2 electron followed the gradient poorly.", "Where the asymmetry is near 1, Vzz's sign and axis say little."]}, "run_times": {"this_property": ["r²SCAN single point with electric field gradients (40 atoms, 100 k-points): 26 s on 16 vCPUs (AMD EPYC).", "r²SCAN single point (40 atoms, 100 k-points): 40 s on 16 vCPUs (AMD EPYC).", "Together these used 18 vCPU-minutes."]}}